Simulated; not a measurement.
{"formula": "VFe4Pd", "space_group": "F-43m", "property": "relaxed structure and formation energy", "method": {"name": "r²SCAN", "program": "dft", "known_error": "On magnetic metals in our tests, it missed measured formation enthalpies by 0.08 eV per atom and volumes by 2% on average. Its competing phases and elements may have used any of our builds. Put on one zero, their energies agreed within 0.13 meV per atom in nine of ten, but about one magnetic run in fifty ended in another state."}, "notes": ["A learned potential took the relaxation's first steps, and DFT finished it. No distortion of lower symmetry was looked for, except any that an order of spins or orbitals brings, so the crystal may be unstable against one.", "The hull is built from a list of measured and predicted phases of these elements, in the same method. Most of those were relaxed by a learned potential and then loosely by DFT, which in a few left the potential's cell as it was.", "In our tests the cohesive energies of 22 transition metals missed by 0.4 eV per atom on average, and a compound carries its elements' errors in proportion.", "The states at the Fermi level are averaged over about 0.1 eV.", "The formation energy is relative to bcc V, ferromagnetic bcc Fe and fcc Pd (ferromagnetic in r²SCAN, unlike the real metal; the moments lower that metal by about 10 meV per Pd atom).", "Our list of phases has no other structure of this formula, so none was compared.", "r²SCAN puts the magnetic metals Cr, Fe and Co too low in energy beside many of their compounds, so one that has been made can seem unstable, most of all where that element is among its competing phases. In our tests, the formation energies of CoSb, Co₂P, Zr₂Co, HfCo₂, FeGe, FeSi and Cr₃Si lay about 0.1 to 0.2 eV per atom above measured ones, but those of Pt's alloys with Cr or Fe (CrPt₃, FePt, FePt₃ and Fe₃Pt) lay about as far below.", "r²SCAN can give a metal moments that are too large, or that the real one lacks, and can choose the wrong order."], "values": {"formation_energy_eV_per_atom": -0.044, "energy_above_hull_meV_per_atom": 90, "cohesive_energy_eV_per_atom": 4.62, "band_gap_eV": 0.0, "states_at_fermi_level_per_eV_per_atom": 0.53, "unenhanced_sommerfeld_coefficient_mJ_per_K2_per_mol_of_atoms": 1.25, "density_g_per_cm3": 8.16, "volume_Å3_per_atom": 12.92, "magnetic_order": "ferrimagnetic", "kind_of_order_is_decided_in_this_method": true, "net_moment_μB_per_formula_unit": 8.15, "dimensions_of_bonding": 3, "is_polar": false, "nearest_neighbours_Å": {"Fe–Fe": 2.38, "V–Fe": 2.8, "Fe–Pd": 2.81}, "neighbours": {"V": "12 Fe at 2.80 Å and 4 Pd at 2.93 Å", "Fe": "6 Fe (3 at 2.38 and 3 at 2.41 Å), 3 V at 2.80 Å and 3 Pd at 2.81 Å [icosahedron]", "Pd": "12 Fe at 2.81 Å and 4 V at 2.93 Å"}, "lowest_mixture_of_other_formulas": [{"formula": "VFe7", "space_group": "I4/mmm", "share_of_atoms": 0.75, "formation_energy_eV_per_atom": -0.08, "structure_is_from": "our own calculations"}, {"formula": "VPd2", "space_group": "Immm", "share_of_atoms": 0.203, "formation_energy_eV_per_atom": -0.314, "structure_is_from": "the Materials Project"}, {"formula": "VFe2Pd6", "space_group": "Fmmm", "share_of_atoms": 0.047, "formation_energy_eV_per_atom": -0.229, "structure_is_from": "Alexandria"}], "energy_above_that_mixture_meV_per_atom": 90}, "structure": {"cell": {"a": 6.768}, "sites": [["V", "4a", 0, 0, 0], ["Fe", "16e", 0.6258, 0.6258, 0.6258], ["Pd", "4c", 0.25, 0.25, 0.25]], "relaxed_in": "r²SCAN", "before_relaxation": {"source": "a calculated one from the Alexandria database", "space_group": "F-43m", "cell": {"a": 6.663}, "sites": [["V", "4a", 0, 0, 0], ["Fe", "16e", 0.6249, 0.6249, 0.6249], ["Pd", "4c", 0.25, 0.25, 0.25]]}}, "run_times": {"relaxation_and_ground_state": ["The learned potential PET-OMat, first guess at the structure, which DFT may not use (6 atoms): 8 s on 4 vCPUs (AMD EPYC).", "r²SCAN single point (6 atoms, 5×5×5 k-mesh, spin-polarised): 30 s on 4 vCPUs (Intel Xeon).", "r²SCAN relaxation (6 atoms, 8×8×8 k-mesh, spin-polarised, 5 steps): 21 s on 4 vCPUs (Intel Xeon).", "r²SCAN relaxation (6 atoms, 8×8×8 k-mesh, spin-polarised, 9 steps): 37 s on 16 vCPUs (Intel Xeon).", "r²SCAN single point, 11 runs: from 7 s (6 atoms, 8×8×8 k-mesh, light settings) to 82 s (6 atoms, 1,152 k-points, spin-polarised) on 4 vCPUs (Intel Xeon), summing to 7.0 min.", "r²SCAN single point (12 atoms, 256 k-points, spin-polarised, light settings): 30 s on 16 vCPUs (Intel Xeon).", "r²SCAN single point with band energies (6 atoms, 11×11×11 k-mesh, bands at 108 k-points, spin-polarised): 44 s on 4 vCPUs (Intel Xeon).", "Together these used 53 vCPU-minutes."]}}